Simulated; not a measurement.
{"formula": "Rb3TaTe2Se2", "space_group": "Fmm2", "property": "Bader charges", "method": {"name": "r²SCAN+rVV10, with Bader's analysis of the density", "program": "our DFT code", "known_error": "In our tests on over 100 crystals, our DFT code's and VASP's mean charges of an element differed by 0.01 e in the median, and by about 0.3 e at most, in perchlorates, where our DFT code's match a calculation with all the electrons."}, "notes": ["A Bader charge is not an oxidation state: in a salt it's usually smaller, and in an alloy it also counts how the atoms share the space.", "Our own script averages the atoms' charges, and gives any maximum of the density on a bond between two like atoms of a non-metal or metalloid to those atoms.", "The values leave out spin–orbit coupling.", "The remaining notes are on the crystal's structure and ground state.", "The gap in r²SCAN+rVV10 is typically 20 to 30% too narrow, by our tests."], "values": {"mean_charges_e": {"Rb": 0.8, "Ta": 1.69, "Te": -1.03, "Se": -1.01}, "mean_basin_volumes_Å3": {"Rb": 30.5, "Ta": 17.6, "Te": 55.6, "Se": 45.1}}, "structure": {"cell": {"a": 11.045, "b": 12.858, "c": 8.756}, "sites": [["Rb", "4a", 0, 0, 0], ["Rb", "8b", 0.25, 0.25, 0.0943], ["Ta", "4a", 0, 0, 0.5138], ["Te", "8c", 0, 0.1716, 0.3465], ["Se", "8d", 0.1745, 0, 0.6727]], "relaxed_in": "r²SCAN+rVV10", "starting_structure": "a calculated one from the Open Quantum Materials Database"}, "ground_state": {"method": "r²SCAN+rVV10", "program": "our DFT code", "energy_above_hull_meV_per_atom": 29, "magnetic_order": "none"}, "run_times": {"this_property": ["Our DFT code, r²SCAN+rVV10 single point with Bader charges (8 atoms, 147 k-points): 44 s on 4 vCPUs (Intel Xeon)."]}}